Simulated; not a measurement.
{"formula": "Ni2MnFe3(PO4)6", "space_group": "R3", "property": "magnetic moments under pressure", "method": {"name": "r²SCAN+U (U = 2.4 eV on Ni, 1.7 eV on Mn and 2.5 eV on Fe), from cells of slightly less and more volume with the shape and atoms relaxed, at 0 K", "program": "dft", "known_error": "In our tests of r²SCAN on three strongly magnetic metals, the net moment's fall with pressure was within 12% of the measured one in two of them, but three times too small in YFe₂, and in 29 crystals whose d ln m/d ln V was 1 or more, another meta-GGA found no magnetic order in half, and typically differed by a factor of two in the rest."}, "notes": ["The remaining notes are on the crystal's structure and ground state.", "A non-collinear magnetic order, of which none was calculated, may be lower.", "r²SCAN+U can choose the wrong magnetic order, or give one to a crystal that really has none."], "caution": "The crystal's structure or ground state is in some doubt; see the notes after the results.", "structure": {"cell": {"a": 8.494, "c": 20.308}, "sites": [["Ni", "3a", 0, 0, -0.0004], ["Ni", "3a", 0, 0, 0.4993], ["Mn", "3a", 0, 0, 0.6416], ["Fe", "3a", 0, 0, 0.1434], ["Fe", "3a", 0, 0, 0.3572], ["Fe", "3a", 0, 0, 0.8561], ["P", "9b", 0.002, 0.293, 0.7491], ["P", "9b", 0.0015, 0.7038, 0.2513], ["O", "9b", 0.0024, 0.8018, 0.189], ["O", "9b", 0.0028, 0.8029, 0.3132], ["O", "9b", 0.0184, 0.2039, 0.8113], ["O", "9b", 0.0089, 0.831, 0.9255], ["O", "9b", 0.0238, 0.1874, 0.4256], ["O", "9b", 0.1478, 0.4746, 0.3539], ["O", "9b", 0.168, 0.484, 0.739], ["O", "9b", 0.1743, 0.6832, 0.244]], "relaxed_in": "r²SCAN+U (U = 2.4 eV on Ni, 1.7 eV on Mn and 2.5 eV on Fe)", "starting_structure": "a calculated one from the Materials Project"}, "values": {"log_moment_slope_with_log_volume": 0.54, "hydrostatic_bulk_modulus_GPa": 135}, "ground_state": {"method": "r²SCAN+U", "program": "dft", "energy_above_hull_meV_per_atom": 45, "magnetic_order": "ferromagnetic", "kind_of_order_is_decided_in_this_method": false}, "notes_on_the_results": {"notes": ["With 2% less and more volume (steps of 0.02 in ln V), and the shape and atoms relaxed, in the same magnetic order, the pressure changes by +2.83 and −2.56 GPa, which is a bulk modulus of 135 GPa. Each 1% of volume changes a by 0.29% and c by 0.43%.", "The integral of the spin density's size, which is 0.61 μB per atom, changes by −0.93% when squeezed and by +1.24% when stretched, so d ln m/d ln V is 0.54. The net moment changes by −0.203 and +0.270 μB per formula unit.", "The remaining notes are on the crystal's structure and ground state.", "The magnetic order is undecided, since the lowest states are too close to rank with confidence.", "The ground state's Fermi level lies about 0.1 eV below a gap of about 1.7 eV, with 1 hole between them for every 36 atoms. A functional without exact exchange, or a high symmetry, can spread out a carrier that the real crystal traps.", "The crystal comes out as a metal with its U, which suits insulators: a U favours moments, and an order of charges or orbitals that would open a gap can be missed."]}, "run_times": {"this_property": ["r²SCAN+U relaxation in a fixed cell, 5 runs (36 atoms, 6×6×6 k-mesh, spin-polarised): from 1.9 min (2 steps) to 4.1 min (6 steps) on 16 vCPUs (AMD EPYC), summing to 17 min."]}}